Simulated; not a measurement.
{"series": "Ions by the loss of O2CH from InMeₙ(O2CH), in the gas", "what_changes": "the number of Me ligands, n", "about": "These values are gathered from the members' own records, and the series may have further members that aren't given here. A pair of members is compared in the methods that have both. The methods disagree on it if two put it in opposite orders, each by more than any stated margin, and it's otherwise too close to tell if one is within that margin. Signs are counted likewise. A percentage is null where the mean size is within the margin. Agreement between methods doesn't show that they're right.", "quantities": [{"quantity": "the threshold at 0 K of dissociative attachment, with the electron on what is lost, in eV", "methods_and_checks": ["A threshold is the least energy that an electron has to bring for the parts at rest, with no barrier or resonance calculated, and a negative one means that the step gives out energy. Single points in PySCF, in a triple-zeta basis with diffuse functions (quadruple zeta for CCSD(T)), on ωB97X-D3(BJ) structures, with a shared spin–orbit shift and, unless the value is vertical, zero-point energy. A member may never have been made. Each ion has the lowest form that any start reached. Other isomers weren't searched for, and may lie lower. Thresholds of attachment aren't checked against measurements."], "members": [{"member": "e⁻ + In(O2CH) → In + O2CH⁻", "ωB97M-V": 1.01, "PBE0-D3(BJ)": 0.96, "r²SCAN-D4": 1.04, "B2GP-PLYP-D3(BJ)": 1.05, "CCSD(T)": 1.03}, {"member": "e⁻ + InMe(O2CH) → InMe + O2CH⁻", "ωB97M-V": -0.46, "PBE0-D3(BJ)": -0.44, "r²SCAN-D4": -0.26, "B2GP-PLYP-D3(BJ)": -0.51, "CCSD(T)": -0.49}, {"member": "e⁻ + InMe2(O2CH) → InMe2 + O2CH⁻", "ωB97M-V": 1.24, "PBE0-D3(BJ)": 1.13, "r²SCAN-D4": 1.17, "B2GP-PLYP-D3(BJ)": 1.21, "CCSD(T)": 1.28}], "agreement": {"margin": 0.05, "all methods": {"on_each_member's_sign": {"agree": 3, "disagree": 0}, "on_each_pair's_order": {"agree": 3, "disagree": 0}}, "PBE0-D3(BJ) against ωB97M-V": {"on_each_member's_sign": {"agree": 3, "disagree": 0}, "on_each_pair's_order": {"agree": 3, "disagree": 0}, "mean_difference": -0.0467, "mean_absolute_difference_as_percent_of_the_mean_size": 6.6, "mean_absolute_difference_in_changes_between_members_as_percent_of_their_mean_size": 7.6}, "r²SCAN-D4 against ωB97M-V": {"on_each_member's_sign": {"agree": 3, "disagree": 0}, "on_each_pair's_order": {"agree": 3, "disagree": 0}, "mean_difference": 0.0533, "mean_absolute_difference_as_percent_of_the_mean_size": 11.1, "mean_absolute_difference_in_changes_between_members_as_percent_of_their_mean_size": 15.9}, "B2GP-PLYP-D3(BJ) against ωB97M-V": {"on_each_member's_sign": {"agree": 3, "disagree": 0}, "on_each_pair's_order": {"agree": 3, "disagree": 0}, "mean_difference": -0.0133, "mean_absolute_difference_as_percent_of_the_mean_size": 4.4, "mean_absolute_difference_in_changes_between_members_as_percent_of_their_mean_size": 5.3}, "CCSD(T) against ωB97M-V": {"on_each_member's_sign": {"agree": 3, "disagree": 0}, "on_each_pair's_order": {"agree": 3, "disagree": 0}, "mean_difference": 0.01, "mean_absolute_difference_as_percent_of_the_mean_size": 3.3, "mean_absolute_difference_in_changes_between_members_as_percent_of_their_mean_size": 4.1}}}, {"quantity": "the threshold at 0 K of dissociative ionisation, in eV", "methods_and_checks": ["A threshold is the least energy that an electron has to bring for the parts at rest, with no barrier or resonance calculated, and a negative one means that the step gives out energy. Single points in PySCF, in a triple-zeta basis with diffuse functions (quadruple zeta for CCSD(T)), on ωB97X-D3(BJ) structures, with a shared spin–orbit shift and, unless the value is vertical, zero-point energy. A member may never have been made. Each ion has the lowest form that any start reached. Other isomers weren't searched for, and may lie lower. The check that follows covers only the members that are marked as within it. On 16 measured thresholds of dissociative ionisation (of halomethanes, three hydrides and three carbonyls), ωB97M-V is off by a mean of 0.25 eV (2.1%), which passes the limit of 3% that was set beforehand, as do its trends."], "members": [{"member": "e⁻ + In(O2CH) → In⁺ + O2CH + 2 e⁻", "ωB97M-V": 10.27, "PBE0-D3(BJ)": 10.12, "r²SCAN-D4": 10.16, "B2GP-PLYP-D3(BJ)": 10.39, "CCSD(T)": 10.36}, {"member": "e⁻ + InMe(O2CH) → InMe⁺ + O2CH + 2 e⁻", "ωB97M-V": 10.44, "PBE0-D3(BJ)": 10.19, "r²SCAN-D4": 10.2, "B2GP-PLYP-D3(BJ)": 10.42, "CCSD(T)": 10.5}, {"member": "e⁻ + InMe2(O2CH) → InMe2⁺ + O2CH + 2 e⁻", "ωB97M-V": 10.55, "PBE0-D3(BJ)": 10.27, "r²SCAN-D4": 10.27, "B2GP-PLYP-D3(BJ)": 10.61, "CCSD(T)": 10.71}], "agreement": {"margin": 0.05, "all methods": {"on_each_member's_sign": {"agree": 3, "disagree": 0}, "on_each_pair's_order": {"agree": 2, "disagree": 0, "too_close_to_tell": 1}}, "PBE0-D3(BJ) against ωB97M-V": {"on_each_member's_sign": {"agree": 3, "disagree": 0}, "on_each_pair's_order": {"agree": 3, "disagree": 0}, "mean_difference": -0.227, "mean_absolute_difference_as_percent_of_the_mean_size": 2.2, "mean_absolute_difference_in_changes_between_members_as_percent_of_their_mean_size": 46.4}, "r²SCAN-D4 against ωB97M-V": {"on_each_member's_sign": {"agree": 3, "disagree": 0}, "on_each_pair's_order": {"agree": 2, "disagree": 0, "too_close_to_tell": 1}, "mean_difference": -0.21, "mean_absolute_difference_as_percent_of_the_mean_size": 2.0, "mean_absolute_difference_in_changes_between_members_as_percent_of_their_mean_size": 60.7}, "B2GP-PLYP-D3(BJ) against ωB97M-V": {"on_each_member's_sign": {"agree": 3, "disagree": 0}, "on_each_pair's_order": {"agree": 2, "disagree": 0, "too_close_to_tell": 1}, "mean_difference": 0.0533, "mean_absolute_difference_as_percent_of_the_mean_size": 0.6, "mean_absolute_difference_in_changes_between_members_as_percent_of_their_mean_size": 50.0}, "CCSD(T) against ωB97M-V": {"on_each_member's_sign": {"agree": 3, "disagree": 0}, "on_each_pair's_order": {"agree": 3, "disagree": 0}, "mean_difference": 0.103, "mean_absolute_difference_as_percent_of_the_mean_size": 1.0, "mean_absolute_difference_in_changes_between_members_as_percent_of_their_mean_size": 35.7}}}, {"quantity": "the threshold at 0 K of dissociative attachment, with the electron on what remains, in eV", "methods_and_checks": ["A threshold is the least energy that an electron has to bring for the parts at rest, with no barrier or resonance calculated, and a negative one means that the step gives out energy. Single points in PySCF, in a triple-zeta basis with diffuse functions (quadruple zeta for CCSD(T)), on ωB97X-D3(BJ) structures, with a shared spin–orbit shift and, unless the value is vertical, zero-point energy. A member may never have been made. Each ion has the lowest form that any start reached. Other isomers weren't searched for, and may lie lower. Thresholds of attachment aren't checked against measurements."], "members": [{"member": "e⁻ + In(O2CH) → In⁻ + O2CH", "note": "One determinant may give only part of the spin–orbit lowering of the free In⁻, so thresholds that produce it may be too high.", "ωB97M-V": 4.27, "PBE0-D3(BJ)": 3.92, "r²SCAN-D4": 3.79, "B2GP-PLYP-D3(BJ)": 4.43, "CCSD(T)": 4.31}, {"member": "e⁻ + InMe(O2CH) → InMe⁻ + O2CH", "ωB97M-V": 2.93, "PBE0-D3(BJ)": 2.68, "r²SCAN-D4": 2.64, "B2GP-PLYP-D3(BJ)": 2.99, "CCSD(T)": 2.93}, {"member": "e⁻ + InMe2(O2CH) → InMe2⁻ + O2CH", "ωB97M-V": 3.51, "PBE0-D3(BJ)": 3.31, "r²SCAN-D4": 3.2, "B2GP-PLYP-D3(BJ)": 3.59, "CCSD(T)": 3.53}], "agreement": {"margin": 0.05, "all methods": {"on_each_member's_sign": {"agree": 3, "disagree": 0}, "on_each_pair's_order": {"agree": 3, "disagree": 0}}, "PBE0-D3(BJ) against ωB97M-V": {"on_each_member's_sign": {"agree": 3, "disagree": 0}, "on_each_pair's_order": {"agree": 3, "disagree": 0}, "mean_difference": -0.267, "mean_absolute_difference_as_percent_of_the_mean_size": 7.5, "mean_absolute_difference_in_changes_between_members_as_percent_of_their_mean_size": 11.2}, "r²SCAN-D4 against ωB97M-V": {"on_each_member's_sign": {"agree": 3, "disagree": 0}, "on_each_pair's_order": {"agree": 3, "disagree": 0}, "mean_difference": -0.36, "mean_absolute_difference_as_percent_of_the_mean_size": 10.1, "mean_absolute_difference_in_changes_between_members_as_percent_of_their_mean_size": 14.2}, "B2GP-PLYP-D3(BJ) against ωB97M-V": {"on_each_member's_sign": {"agree": 3, "disagree": 0}, "on_each_pair's_order": {"agree": 3, "disagree": 0}, "mean_difference": 0.1, "mean_absolute_difference_as_percent_of_the_mean_size": 2.8, "mean_absolute_difference_in_changes_between_members_as_percent_of_their_mean_size": 7.5}, "CCSD(T) against ωB97M-V": {"on_each_member's_sign": {"agree": 3, "disagree": 0}, "on_each_pair's_order": {"agree": 3, "disagree": 0}, "mean_difference": 0.02, "mean_absolute_difference_as_percent_of_the_mean_size": 0.6, "mean_absolute_difference_in_changes_between_members_as_percent_of_their_mean_size": 3.0}}}]}